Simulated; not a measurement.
{"formula": "CrZr2S4", "space_group": "C2/m", "property": "altermagnetism and spin splitting", "method": {"name": "r²SCAN", "program": "dft", "known_error": "Its classing of a given order agreed with a second analysis for all 137 antiferromagnets in our tests, so it is as sure as the calculated order and structure."}, "notes": ["The remaining notes are on the crystal's structure and ground state.", "Without a U, r²SCAN can turn an insulating sulfide or selenide with moments into a metal, as r²SCAN did GaV₄S₈ in our tests, though most such metals had no gap in HSE06 either.", "r²SCAN can give a metal moments that are too large, or that the real one lacks, and can choose the wrong order.", "r²SCAN puts the magnetic metals Cr, Fe and Co too low in energy beside many of their compounds, so this crystal's energy above the hull may be too high."], "structure": {"cell": {"a": 13.616, "b": 3.583, "c": 6.215, "beta": 116.79}, "sites": [["Cr", "2a", 0, 0, 0], ["Zr", "4i", 0.2587, 0, 0.2553], ["S", "4i", 0.1198, 0, 0.7989], ["S", "4i", 0.3766, 0, 0.7178]], "relaxed_in": "r²SCAN", "starting_structure": "a calculated one from the Alexandria database"}, "values": {"is_altermagnet": false, "largest_spin_moment_within_a_sphere_μB": 3.32}, "ground_state": {"method": "r²SCAN", "program": "dft", "energy_above_hull_meV_per_atom": 8, "magnetic_order": "antiferromagnetic"}, "notes_on_the_results": {"notes": ["In the calculated order, spins are parallel out to 6.22 Å, and opposed in all of the Cr–Cr pairs at 7.04 Å and in all at 7.07 Å. The real crystal's pattern can be another.", "It isn't an altermagnet, since a translation takes one spin's atoms to the other's, which makes the two spins' bands the same at every k-point. None of the orders that were searched is one."]}}